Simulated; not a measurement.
{"material": "amorphous SiO₂/largely crystalline HfO₂ with an oxide layer of 75% Pa and 25% V", "family": "dipole layers between amorphous silica and largely crystalline hafnia", "design": {"dopant": "V", "codopant": "Pa", "share": 75}, "added_cations_1e14_per_cm2": {"Pa": 5.44, "V": 1.81}, "method": "Learned potentials made this structure. NEP89 quenched the two films, and PET-MAD relaxed them, and then, with every mass set to 25 u, melted the middle of the stack at 5000 K, held it at 3200 K for 4.5 ps, cooled it to 1400 K in 9 ps and then to 100 K, and relaxed it. r²SCAN at 500 eV (PAW, Γ point, dipole correction) then relaxed it for up to 12 steps, towards 0.12 eV/Å. Atoms tagged 0 stayed where the potentials put them, and those tagged 2 moved as one body. The undoped stacks' and crystalline oxides' values were calculated beforehand in the DFT code, with the same PAW files. A threshold shift is the vacuum step of a blank, which is the same stack with a layer of HfO₂, less this stack's.", "check_against_measurements": "This method missed its check: for six elements, differences between mean shifts were 0.32 V off, where 0.25 was allowed and predicting no change gives 0.44. That supports a large change's direction, and not its size. The other quantities are unchecked. No measured shift was compared for Pa. No measured shift was compared for V.", "limits": "There is no silicon channel, gate metal or fixed charge, and the layer was put at the interface by hand. The potentials have no explicit long-range electrostatics. PET-MAD's energies favour large dipoles more than r²SCAN's do, so it probably exaggerates differences between layers. The slab's free faces can set its gap. The melt's height is fixed by an assumed volume for each oxide, which the added thickness mostly repeats.", "note": "This is one small glass. Its step scatters from glass to glass by 0.6 to 1.2 V, depending on the layer, so only the mean of many is a prediction. A state's shares are as the DFT code divides it among the atoms, and another division would give other shares.", "zero_of_the_shifts": "The blank only adds HfO₂ to HfO₂, which should shift nothing, yet its vacuum step lies 0.26 ± 0.05 V from that of the stack with no layer, for an unknown cause. So the zero of these shifts is unsure by about that much, and those from the blank were mostly more negative than the measured ones.", "threshold_shift_of_all_cells_V": {"mean": -0.267, "standard_error": 0.06, "cells": 127, "mean_from_the_stack_with_no_layer": -0.001}, "r2SCAN": {"vacuum_step_hafnia_less_silica_eV": -0.771, "slab_gap_eV": 2.275, "highest_filled_state_shares": {"Si": 0.0, "O": 0.95, "Hf": 0.04, "Pa": 0.0, "V": 0.0}, "lowest_empty_state_shares": {"Si": 0.0, "O": 0.25, "Hf": 0.03, "Pa": 0.01, "V": 0.71}, "threshold_shift_V": -0.625, "largest_force_left_eV_per_angstrom": 0.114, "dopants": {"Pa": {"effective_coordination_number": 5.22, "oxygen_bond_angstrom": 2.174, "share_of_its_oxygens_on_Si": 0.11, "share_of_its_oxygens_on_Hf": 0.7}, "V": {"effective_coordination_number": 4.04, "oxygen_bond_angstrom": 1.737, "share_of_its_oxygens_on_Si": 0.11, "share_of_its_oxygens_on_Hf": 0.67}}, "Si_O_Si_bridges": 45, "oxygens_on_one_Si": 6, "O_O_bonds": 0}, "structure_from_the_learned_potentials": {"cell_angstrom": [10.5, 10.5, 30.0], "elements": "Si O O Si O O O O O O O O O O Si O O O O Si O Si O Si O O O Si O O Si O Si Si O O O O O Si O O Si Si Si Si Si O O O O O O Si Si O O O Si Si Si Si O O O O O O Si Si O O O O Hf O O Hf Hf O O Hf O O O O O Hf Hf O O Hf Hf O O Hf O O O O O Hf O O O Hf Hf Hf O O Hf O O O Hf O O O O O O O O Hf O Hf Hf Hf Hf O O O O O O O O Hf Hf Hf Hf O O O O O O O Pa O Pa Pa V O O O O Pa O Pa V O O O O O O O O O Pa O", "tags": "1001111100110100100000001010110110011001000101000001100100111100111110012212212222211111122211212111212122211212122211221122112121112212122211111111111111111111111111111111", "positions_angstrom": [[5.53, 5.369, 9.962], [6.033, 1.217, 6.378], [3.886, 8.082, 8.694], [4.207, 4.594, 12.397], [1.251, 1.33, 12.045], [0.806, 6.528, 11.882], [10.317, 0.321, 9.914], [6.889, 4.55, 10.25], [4.447, 2.524, 8.104], [1.002, 2.716, 5.341], [1.125, 3.861, 11.47], [7.184, 6.654, 17.264], [8.086, 0.843, 8.064], [1.343, 7.896, 9.725], [3.244, 1.565, 8.634], [6.092, 9.52, 7.91], [3.504, 5.633, 13.399], [9.304, 9.105, 8.113], [6.905, 5.936, 6.106], [1.547, 9.244, 5.945], [5.449, 5.414, 8.357], [9.769, 4.477, 8.574], [0.288, 3.91, 7.474], [2.596, 6.413, 6.068], [6.925, 10.146, 12.726], [10.462, 9.365, 5.666], [8.014, 9.756, 10.329], [6.982, 0.121, 7.08], [3.231, 7.621, 11.407], [4.197, 4.83, 10.725], [2.14, 1.703, 5.956], [9.148, 4.858, 11.684], [4.781, 7.988, 11.251], [4.805, 9.402, 8.881], [7.857, 9.764, 6.012], [9.03, 3.356, 9.5], [8.697, 6.24, 15.019], [8.753, 5.523, 7.884], [1.642, 5.239, 5.47], [2.167, 2.614, 11.506], [5.622, 3.816, 6.205], [9.032, 7.354, 6.049], [8.516, 5.862, 6.32], [8.172, 9.472, 11.939], [4.952, 2.414, 6.554], [0.325, 0.107, 11.469], [9.152, 8.893, 6.477], [4.192, 6.049, 6.048], [2.104, 0.169, 5.404], [2.278, 7.878, 5.363], [9.487, 4.816, 5.458], [2.742, 2.046, 10.088], [1.233, 9.274, 11.87], [5.515, 5.344, 6.721], [2.284, 7.912, 8.445], [5.077, 9.394, 10.478], [2.138, 6.531, 7.623], [2.01, 1.713, 7.592], [8.938, 10.323, 9.119], [1.644, 7.796, 11.3], [0.211, 5.17, 11.208], [8.172, 3.795, 10.828], [3.814, 0.082, 8.472], [1.738, 9.137, 7.548], [0.146, 5.368, 9.613], [9.509, 10.33, 12.376], [5.724, 6.886, 10.537], [3.402, 3.12, 12.434], [5.87, 9.363, 13.685], [0.465, 4.179, 5.883], [3.65, 2.209, 5.606], [5.321, 8.1, 12.765], [7.326, 10.115, 24.593], [2.078, 3.104, 24.61], [7.126, 8.323, 20.526], [2.079, 10.108, 24.598], [4.522, 6.601, 24.659], [4.976, 6.443, 18.809], [5.951, 3.104, 23.118], [9.766, 3.108, 24.656], [7.326, 3.111, 24.586], [0.706, 10.109, 23.126], [9.768, 6.611, 24.65], [6.117, 6.524, 20.93], [3.381, 3.118, 20.326], [6.269, 10.145, 21.023], [6.358, 4.803, 18.954], [4.901, 1.419, 15.64], [5.0, 3.12, 19.18], [2.078, 6.611, 24.608], [4.522, 3.099, 24.654], [0.708, 3.11, 23.135], [3.309, 6.516, 15.261], [0.831, 10.089, 20.991], [10.091, 4.859, 22.841], [7.646, 5.024, 20.557], [2.114, 8.356, 22.646], [2.935, 0.544, 19.129], [3.525, 6.291, 20.064], [1.497, 4.627, 18.603], [7.363, 8.358, 22.641], [10.399, 8.288, 20.363], [10.089, 8.36, 22.835], [0.82, 6.534, 21.004], [2.118, 4.861, 22.653], [8.621, 8.359, 24.223], [3.37, 1.351, 24.231], [10.254, 3.504, 18.356], [8.797, 3.509, 19.833], [7.364, 4.866, 22.637], [1.845, 1.39, 20.505], [4.521, 10.101, 24.657], [6.597, 8.389, 14.778], [9.767, 10.109, 24.649], [8.617, 1.359, 24.22], [7.361, 1.36, 22.635], [5.705, 2.308, 13.965], [5.944, 8.322, 18.871], [10.09, 1.362, 22.836], [4.835, 1.352, 22.835], [6.122, 0.083, 16.548], [9.486, 5.298, 17.565], [4.84, 4.855, 22.844], [3.37, 8.351, 24.232], [6.276, 3.186, 20.966], [2.132, 4.948, 20.524], [8.618, 4.859, 24.223], [6.356, 8.5, 16.834], [5.952, 10.105, 23.124], [0.119, 8.06, 18.462], [4.072, 4.704, 18.099], [10.444, 8.532, 14.938], [2.114, 1.364, 22.646], [4.838, 8.353, 22.841], [8.715, 0.776, 18.601], [7.328, 6.61, 24.602], [8.641, 6.826, 20.37], [0.709, 6.61, 23.132], [5.957, 6.605, 23.129], [3.373, 4.852, 24.237], [1.962, 0.94, 17.442], [4.511, 7.244, 16.854], [8.741, 9.484, 20.42], [0.105, 0.602, 16.112], [8.34, 9.052, 16.857], [7.902, 3.909, 14.233], [0.899, 3.214, 21.038], [2.806, 8.212, 14.338], [10.068, 7.227, 16.604], [1.968, 9.499, 16.806], [8.519, 0.724, 16.557], [7.183, 6.304, 13.528], [7.336, 2.484, 13.549], [1.493, 6.462, 16.083], [5.822, 4.805, 12.641], [2.884, 1.032, 15.486], [7.807, 2.556, 11.79], [7.412, 4.668, 16.55], [3.696, 2.346, 17.451], [1.587, 9.789, 14.816], [2.712, 3.883, 17.162], [4.782, 10.343, 14.262], [8.183, 7.893, 12.32], [8.903, 2.888, 16.919], [1.261, 2.959, 16.826], [6.025, 5.664, 15.096], [3.188, 4.423, 15.683], [6.155, 1.522, 18.97], [0.639, 1.693, 18.89], [8.147, 1.292, 14.439], [7.645, 1.226, 20.32], [6.152, 2.992, 16.525]]}, "structure_after_r2SCAN": {"cell_angstrom": [10.5, 10.5, 30.0], "elements": "Si O O Si O O O O O O O O O O Si O O O O Si O Si O Si O O O Si O O Si O Si Si O O O O O Si O O Si Si Si Si Si O O O O O O Si Si O O O Si Si Si Si O O O O O O Si Si O O O O Hf O O Hf Hf O O Hf O O O O O Hf Hf O O Hf Hf O O Hf O O O O O Hf O O O Hf Hf Hf O O Hf O O O Hf O O O O O O O O Hf O Hf Hf Hf Hf O O O O O O O O Hf Hf Hf Hf O O O O O O O Pa O Pa Pa V O O O O Pa O Pa V O O O O O O O O O Pa O", "tags": "1001111100110100100000001010110110011001000101000001100100111100111110012212212222211111122211212111212122211212122211221122112121112212122211111111111111111111111111111111", "positions_angstrom": [[5.575, 5.347, 9.957], [6.033, 1.217, 6.378], [3.886, 8.082, 8.694], [4.307, 4.514, 12.41], [1.273, 1.316, 12.038], [0.846, 6.51, 11.888], [10.338, 0.299, 9.912], [6.94, 4.537, 10.232], [4.447, 2.524, 8.104], [1.002, 2.716, 5.341], [1.179, 3.854, 11.461], [7.552, 6.606, 17.231], [8.086, 0.843, 8.064], [1.36, 7.881, 9.734], [3.244, 1.565, 8.634], [6.092, 9.52, 7.91], [3.623, 5.552, 13.423], [9.304, 9.105, 8.113], [6.905, 5.936, 6.106], [1.547, 9.244, 5.945], [5.449, 5.414, 8.357], [9.769, 4.477, 8.574], [0.288, 3.91, 7.474], [2.596, 6.413, 6.068], [6.985, 10.105, 12.758], [10.462, 9.365, 5.666], [8.016, 9.761, 10.324], [6.982, 0.121, 7.08], [3.274, 7.574, 11.415], [4.274, 4.776, 10.746], [2.14, 1.703, 5.956], [9.186, 4.836, 11.696], [4.824, 7.957, 11.249], [4.805, 9.402, 8.881], [7.857, 9.764, 6.012], [9.062, 3.337, 9.499], [8.838, 6.237, 14.93], [8.753, 5.523, 7.884], [1.642, 5.239, 5.47], [2.202, 2.594, 11.514], [5.622, 3.816, 6.205], [9.032, 7.354, 6.049], [8.516, 5.862, 6.32], [8.208, 9.433, 11.922], [4.952, 2.414, 6.554], [0.367, 0.078, 11.462], [9.152, 8.893, 6.477], [4.192, 6.049, 6.048], [2.104, 0.169, 5.404], [2.278, 7.878, 5.363], [9.487, 4.816, 5.458], [2.757, 2.032, 10.09], [1.316, 9.265, 11.86], [5.515, 5.344, 6.721], [2.284, 7.912, 8.445], [5.088, 9.372, 10.479], [2.138, 6.531, 7.623], [2.01, 1.713, 7.592], [8.946, 10.324, 9.119], [1.69, 7.772, 11.3], [0.252, 5.153, 11.206], [8.212, 3.777, 10.827], [3.814, 0.082, 8.472], [1.738, 9.137, 7.548], [0.149, 5.365, 9.616], [9.558, 10.263, 12.35], [5.757, 6.861, 10.522], [3.458, 3.063, 12.437], [5.944, 9.28, 13.701], [0.465, 4.179, 5.883], [3.65, 2.209, 5.606], [5.397, 8.05, 12.75], [7.464, 10.027, 24.6], [2.216, 3.016, 24.617], [7.278, 8.239, 20.545], [2.216, 10.021, 24.605], [4.659, 6.513, 24.666], [5.075, 6.397, 18.893], [6.088, 3.016, 23.126], [9.903, 3.02, 24.663], [7.463, 3.024, 24.594], [0.843, 10.022, 23.134], [9.905, 6.523, 24.657], [6.239, 6.44, 20.906], [3.526, 3.059, 20.342], [6.409, 10.055, 21.03], [6.511, 4.774, 18.904], [5.11, 1.345, 15.736], [5.131, 3.082, 19.198], [2.216, 6.523, 24.616], [4.66, 3.011, 24.661], [0.845, 3.023, 23.142], [3.537, 6.39, 15.31], [0.951, 9.997, 20.991], [10.229, 4.771, 22.848], [7.777, 4.943, 20.56], [2.252, 8.269, 22.654], [3.057, 0.43, 19.174], [3.624, 6.249, 20.127], [1.624, 4.504, 18.627], [7.5, 8.271, 22.649], [10.53, 8.196, 20.351], [10.227, 8.272, 22.842], [0.942, 6.443, 21.002], [2.255, 4.774, 22.661], [8.758, 8.272, 24.231], [3.508, 1.264, 24.239], [10.416, 3.39, 18.321], [8.922, 3.486, 19.754], [7.502, 4.779, 22.645], [1.961, 1.29, 20.526], [4.659, 10.014, 24.664], [6.694, 8.282, 14.754], [9.905, 10.022, 24.657], [8.755, 1.271, 24.228], [7.499, 1.272, 22.642], [5.862, 2.217, 14.055], [6.163, 8.226, 18.85], [10.228, 1.274, 22.844], [4.972, 1.264, 22.842], [6.444, 0.016, 16.518], [9.694, 5.158, 17.382], [4.977, 4.768, 22.851], [3.508, 8.263, 24.239], [6.447, 3.119, 20.941], [2.248, 4.868, 20.542], [8.755, 4.771, 24.231], [6.602, 8.352, 16.834], [6.09, 10.017, 23.131], [0.248, 7.945, 18.452], [4.174, 4.68, 18.144], [10.814, 8.444, 14.94], [2.252, 1.276, 22.654], [4.976, 8.265, 22.848], [8.719, 0.781, 18.564], [7.465, 6.522, 24.61], [8.774, 6.745, 20.402], [0.846, 6.522, 23.139], [6.094, 6.518, 23.136], [3.511, 4.764, 24.244], [2.13, 0.844, 17.477], [4.77, 7.143, 16.881], [8.859, 9.425, 20.358], [0.347, 0.475, 16.135], [8.613, 8.955, 16.732], [8.016, 3.898, 14.276], [1.022, 3.12, 21.04], [3.107, 8.097, 14.403], [10.265, 7.137, 16.541], [2.263, 9.414, 16.778], [8.784, 0.598, 16.49], [7.324, 6.221, 13.529], [7.473, 2.463, 13.569], [1.722, 6.356, 16.13], [5.925, 4.698, 12.669], [3.087, 0.996, 15.568], [7.857, 2.536, 11.793], [7.581, 4.575, 16.596], [3.844, 2.283, 17.534], [1.948, 9.721, 14.814], [2.869, 3.79, 17.185], [4.88, 10.25, 14.349], [8.23, 7.855, 12.282], [9.048, 2.759, 16.862], [1.42, 2.885, 16.808], [6.214, 5.617, 15.138], [3.406, 4.288, 15.712], [6.172, 1.403, 19.043], [0.765, 1.582, 18.882], [8.379, 1.307, 14.376], [7.718, 1.135, 20.318], [6.245, 2.967, 16.626]]}, "run_times": ["melt and quench of 2 cells with the learned potential PET-MAD, 64 runs (172 atoms): 1,989 to 6,439 s each on 4 vCPUs (AMD EPYC, Intel Xeon).", "r²SCAN relaxation, 128 runs (172 atoms): 423 to 2,079 s each on 16 vCPUs (AMD EPYC, Intel Xeon).", "HSE06 single point, 4 runs (172 atoms): 623 to 1,666 s each on 16 vCPUs (AMD EPYC, Intel Xeon)."]}